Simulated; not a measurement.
{"material": "amorphous Ge₃₅Sb₃₂Te₃₃", "family": "selector and phase-change alloys", "design": {"base": "Ge", "second": "Te", "second_percent": 33, "third": "Sb", "third_percent": 32, "fourth": null, "fourth_percent": 0}, "nominal_atomic_percent": {"Ge": 35.0, "Sb": 32.0, "Te": 33.0}, "method": "One cell of this glass, which learned potentials quenched from the melt and DFT then relaxed. One cell's values scatter about the glass's. The melts were cooled under a load, which was chosen to bring six trial glasses near their measured densities. So fast a quench leaves more disorder than a real glass has, and the composition may really crystallise or unmix. VASP then calculated the cells in r²SCAN+rVV10 at one k-point, without spin. A cell counts as relaxed if no force is over 0.15 eV/Å. A learned potential proposes how the ions follow a strain or a field, and directions in which it slides are pinned. That can leave one cell's modulus a fifth too high. The moduli are Voigt's averages, an upper bound. Neighbours are counted within 0.4 Å of the sum of their covalent radii but not across four-membered rings, and their means are over the atoms. The mean bond length averages each kind of bond's median. The formation energy is from the elements' crystals and molecules, whose runs had their own cutoff and k-meshes, with no correction. The electrons' responses are plain r²SCAN's. The spectrum is of independent electrons on a finer mesh, with the empty bands raised by HSE06's shift. Tauc's line is fitted where α is 100,000 to 400,000 per cm. The index is at 1550 nm, from that spectrum alone. The index leaves out the defects' absorption, below the Tauc gap or under 0.25 eV in r²SCAN. A nearly gapless cell's index can be a fifth from the others'.", "check_against_measurements": {"summary": "Against measurements on chalcogenide films and glasses, this method's mean error, and its root-mean-square error in a change, were: density 3% low and 4% (32 cases, and 1 with no value); Young's modulus 14% low and 20% (32 cases); index 7% high and 11% (18 cases); dielectric constant κ 4% high and 24% (8 cases, and 2 with no value); Tauc gap 22% low and 29% (27 cases). Over amorphous materials of all sorts, they were 1% high and 2% for 50 bond lengths, and 1% high and 13% for 53 coordination numbers. Between like materials the Tauc gap did no better than predicting no change. There were too few cases to judge dielectric constant κ. No formation energy or thermal conductivity was compared.", "properties": {"density": {"bar": "met", "least_change_taken_as_resolved": "10%"}, "Young's modulus": {"bar": "missed, with an error in a change of 20%, against a bar of 13% and 44% for predicting no change", "least_change_taken_as_resolved": "22%"}, "refractive index": {"bar": "missed, with an error in a change of 11%, against a bar of 3.5% and 22% for predicting no change", "least_change_taken_as_resolved": "13%"}, "mean bond length": {"bar": "missed, with an error in a change of 2.7% among films, against a bar of 2% and 22% for predicting no change", "least_change_taken_as_resolved": "4%"}, "mean coordination number": {"bar": "missed, with an error in a change of 13% (15% among films), against a bar of 10% and 69% for predicting no change", "least_change_taken_as_resolved": "17%"}}, "failed": {"Tauc gap, between like materials": "an error in a change of 29%, against a bar of 9% and 24% for predicting no change"}}, "atoms_in_the_cell": {"Ge": 35, "Sb": 32, "Te": 33}, "density_g_per_cm3": 5.661, "youngs_modulus_gpa": 28.359, "mean_coordination": 3.12, "mean_bond_length_angstrom": 2.729, "formation_energy_ev_per_atom": 0.101, "bulk_modulus_gpa": 20.788, "shear_modulus_gpa": 11.142, "failures": [], "structure_from_the_learned_potential": {"cubic_cell_side_angstrom": 14.489, "positions_angstrom": {"Ge": [[7.813, 6.333, 8.677], [3.676, 11.0, 0.803], [5.666, 9.869, 11.969], [10.942, 13.71, 0.408], [12.956, 2.737, 14.339], [6.622, 12.963, 13.897], [13.161, 3.668, 2.133], [0.926, 8.88, 0.371], [1.092, 7.551, 6.662], [10.142, 1.683, 2.834], [1.976, 7.45, 13.098], [3.765, 2.172, 2.965], [4.928, 13.726, 12.293], [2.442, 4.23, 3.566], [9.059, 13.081, 5.428], [12.651, 3.729, 5.849], [13.501, 0.058, 9.255], [12.34, 7.605, 5.625], [7.358, 11.757, 6.679], [11.65, 4.503, 13.183], [9.13, 1.095, 4.998], [5.084, 7.473, 1.367], [14.235, 12.571, 1.391], [0.898, 5.474, 12.108], [12.988, 5.848, 11.583], [1.818, 1.985, 6.877], [11.531, 11.245, 3.38], [13.406, 8.931, 2.143], [11.567, 5.686, 7.047], [7.319, 4.085, 2.011], [5.873, 10.688, 14.25], [6.955, 8.699, 8.476], [14.297, 3.26, 7.661], [4.228, 2.665, 12.688], [11.79, 6.453, 9.464]], "Sb": [[5.44, 0.752, 4.516], [14.386, 10.64, 10.737], [1.979, 0.203, 2.589], [3.318, 1.108, 8.858], [13.029, 14.43, 6.58], [11.604, 6.471, 0.484], [5.26, 11.005, 5.24], [12.432, 9.149, 9.235], [5.328, 2.562, 0.814], [5.954, 7.179, 11.956], [14.349, 5.885, 1.316], [1.68, 14.13, 5.476], [13.689, 9.616, 6.715], [9.048, 14.167, 8.614], [7.884, 10.252, 10.513], [4.158, 6.048, 13.818], [4.502, 9.564, 7.62], [10.557, 11.44, 8.963], [7.154, 2.802, 5.461], [11.473, 12.034, 6.276], [10.939, 1.852, 6.801], [1.42, 13.822, 10.117], [4.263, 13.819, 6.749], [7.366, 9.349, 3.916], [12.017, 13.078, 10.89], [2.629, 4.28, 10.474], [6.827, 0.17, 1.446], [6.708, 12.542, 9.141], [9.179, 3.996, 12.355], [9.77, 0.467, 11.265], [13.524, 2.547, 10.149], [7.305, 8.899, 0.999]], "Te": [[12.093, 14.402, 2.906], [10.791, 4.268, 3.015], [9.028, 5.612, 6.484], [1.993, 8.647, 10.737], [12.052, 10.876, 0.618], [2.816, 0.441, 13.256], [0.953, 3.641, 14.009], [0.624, 5.647, 8.516], [9.273, 1.573, 0.306], [8.663, 11.801, 3.104], [3.018, 8.925, 2.303], [4.195, 6.62, 9.755], [8.796, 9.498, 6.786], [0.11, 10.887, 3.603], [14.462, 6.477, 4.531], [0.228, 2.483, 3.814], [4.354, 12.936, 2.406], [10.892, 8.468, 3.648], [3.584, 7.557, 5.902], [3.344, 3.913, 6.076], [5.636, 5.83, 3.305], [8.025, 5.689, 14.436], [10.797, 3.072, 9.749], [6.232, 1.347, 11.447], [1.452, 11.415, 13.938], [13.102, 0.26, 13.512], [7.1, 1.866, 8.126], [9.423, 6.644, 10.776], [1.099, 11.63, 8.328], [8.895, 12.504, 12.749], [3.907, 11.605, 11.03], [6.102, 4.425, 9.224], [12.602, 8.163, 12.803]]}}, "structure_relaxed_by_dft": {"cubic_cell_side_angstrom": 14.618, "positions_angstrom": {"Ge": [[7.923, 6.395, 8.682], [3.621, 11.043, 0.848], [5.608, 10.015, 12.037], [11.053, 13.811, 0.411], [13.075, 2.815, 14.445], [6.521, 13.074, 13.963], [13.261, 3.755, 2.142], [0.863, 8.907, 0.348], [1.384, 7.382, 6.649], [10.237, 1.671, 2.916], [1.989, 7.589, 13.171], [3.787, 2.116, 2.97], [4.812, 13.872, 12.364], [2.497, 4.239, 3.515], [9.155, 13.194, 5.476], [12.681, 3.702, 5.88], [13.652, 0.045, 9.38], [12.656, 7.478, 5.711], [7.414, 11.912, 6.781], [11.795, 4.641, 13.295], [9.216, 1.1, 5.084], [5.111, 7.52, 1.382], [14.332, 12.59, 1.458], [0.941, 5.526, 12.269], [13.184, 5.922, 11.691], [1.767, 1.966, 6.836], [11.691, 11.341, 3.527], [13.494, 8.961, 2.26], [11.684, 5.622, 7.127], [7.416, 4.04, 1.864], [5.802, 10.778, 14.355], [7.082, 8.799, 8.634], [14.389, 3.231, 7.679], [4.261, 2.714, 12.799], [12.072, 6.521, 9.518]], "Sb": [[5.493, 0.706, 4.552], [14.36, 10.722, 10.743], [1.957, 0.17, 2.581], [3.342, 1.148, 8.814], [13.022, 14.617, 6.701], [11.673, 6.689, 0.442], [5.32, 11.049, 5.333], [12.494, 9.216, 9.141], [5.376, 2.459, 0.806], [5.945, 7.309, 12.03], [14.369, 6.043, 1.335], [1.627, 14.206, 5.452], [14.103, 9.393, 6.816], [9.125, 14.284, 8.774], [7.917, 10.432, 10.718], [4.15, 6.187, 13.912], [4.624, 9.577, 7.722], [10.606, 11.737, 9.085], [7.177, 2.805, 5.469], [11.582, 12.196, 6.399], [10.924, 1.919, 6.975], [1.524, 13.952, 10.162], [4.232, 13.916, 6.718], [7.445, 9.455, 3.987], [12.1, 13.278, 11.065], [2.672, 4.327, 10.59], [6.825, 0.045, 1.461], [6.764, 12.714, 9.291], [9.324, 4.215, 12.355], [9.884, 0.59, 11.392], [13.879, 2.54, 10.261], [7.266, 9.068, 1.062]], "Te": [[12.207, 14.561, 2.893], [10.861, 4.264, 3.103], [9.145, 5.71, 6.466], [1.878, 8.745, 10.782], [12.145, 10.881, 0.741], [2.689, 0.568, 13.221], [0.992, 3.642, 14.164], [0.703, 5.567, 8.549], [9.318, 1.445, 0.429], [8.738, 11.882, 3.154], [2.983, 8.896, 2.295], [4.139, 6.799, 9.861], [8.888, 9.687, 6.918], [0.089, 11.0, 3.684], [0.184, 6.51, 4.438], [0.249, 2.546, 3.811], [4.295, 12.976, 2.458], [11.109, 8.531, 3.887], [3.952, 7.412, 6.05], [3.387, 3.878, 6.046], [5.755, 5.78, 3.241], [8.038, 5.733, 14.483], [11.132, 3.048, 10.072], [6.242, 1.349, 11.572], [1.405, 11.478, 14.108], [13.127, 0.317, 13.595], [7.141, 2.078, 8.198], [9.62, 6.731, 10.781], [0.94, 11.776, 8.378], [8.845, 12.667, 12.859], [3.796, 11.76, 11.07], [6.101, 4.554, 9.156], [12.783, 8.268, 12.901]]}}, "run_times": ["melt and quench on a learned NEP in LAMMPS, and an anneal on PET-MAD-S 1.6, 6 runs (100 atoms): 1,016 to 1,062 s each on 4 vCPUs (AMD EPYC).", "r²SCAN+rVV10 relaxation in VASP, 6 runs (100 atoms): 402 to 2,094 s each on 16 vCPUs (AMD EPYC).", "r²SCAN response to a field in VASP, 2 runs (100 atoms): 2,212 to 3,080 s each on 16 vCPUs (AMD EPYC).", "r²SCAN+rVV10 force constants in VASP, 2 runs (100 atoms): 431 to 471 s each on 16 vCPUs (AMD EPYC).", "r²SCAN+rVV10 elastic constants in VASP, 6 runs (100 atoms): 649 to 1,046 s each on 16 vCPUs (AMD EPYC, Intel Xeon).", "HSE06 levels in VASP, 4 runs (100 atoms): 134 to 243 s each on 16 vCPUs (AMD EPYC).", "r²SCAN optical spectrum in VASP, 4 runs (100 atoms): 338 to 416 s each on 16 vCPUs (AMD EPYC, Intel Xeon).", "r²SCAN response to a field in VASP, with no result, 2 runs: 61 to 67 s each on 16 vCPUs (AMD EPYC, Intel Xeon)."]}